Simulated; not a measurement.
{"formula": "Ba3Sr3As4P2", "space_group": "P-62m", "property": "effective masses", "method": {"name": "r²SCAN+rVV10 without spin–orbit coupling or phonons, as the bare bands' conductivity masses, averaged over each edge's carriers at 300 K", "program": "The DFT code and BoltzTraP2 26.3.1"}, "notes": ["A carrier's mass is the harmonic mean over directions.", "The distance to the next band is the least at one k-point, among the states within 0.1 eV of the edge.", "Spin–orbit coupling splits a degenerate valence top, and can make the holes' density-of-states mass lighter."], "caution": "Some of these results are doubtful; see the notes after them.", "values": {"electron_mass_mₑ": 0.22, "electron_masses_by_direction_mₑ": {"in the ab plane": 0.93, "along c": 0.087}, "electron_density_of_states_mass_mₑ": 0.4, "effective_density_of_conduction_states_at_300_K_per_cm3": 6.3e+18, "conduction_bottom_at": "A", "distance_to_the_next_conduction_band_eV": 0.52, "hole_mass_mₑ": 0.97, "hole_masses_by_direction_mₑ": {"in the ab plane": 1.6, "along c": 0.54}, "hole_density_of_states_mass_mₑ": 1.6, "effective_density_of_valence_states_at_300_K_per_cm3": 4.8e+19, "valence_top_at": "Γ", "distance_to_the_next_valence_band_eV": 0.0}, "structure": {"cell": {"a": 8.448, "c": 6.269}, "sites": [["Ba", "3f", 0.3005, 0, 0], ["Sr", "3g", 0.6506, 0, 0.5], ["As", "4h", "1/3", "2/3", 0.2084], ["P", "2e", 0, 0, 0.3221]], "relaxed_in": "r²SCAN+rVV10", "starting_structure": "a calculated one from the Open Quantum Materials Database"}, "ground_state": {"method": "r²SCAN+rVV10", "program": "dft", "energy_above_hull_meV_per_atom": 39, "magnetic_order": "none"}, "notes_on_the_results": {"notes": ["Two bands meet at the valence top, to within 5 meV.", "The gap of these bands, 0.35 eV, is well under HSE06's with spin–orbit coupling, 0.66, so a light band's mass is probably too light.", "The remaining notes are on the crystal's structure and ground state.", "In r²SCAN+rVV10, a gap as narrow as this crystal's is often half the real one, or less."], "on_the_method": {"known_error": "These bands' gap is far from HSE06's, which our tests don't cover, and a light band's mass can then be off by a factor of two or more."}}, "run_times": {"this_property": ["r²SCAN+rVV10 single point with band energies (12 atoms, 80 k-points, bands at 20 k-points): 21 s on 4 vCPUs (AMD EPYC).", "r²SCAN+rVV10 single point with band energies, 5 runs (12 atoms, 80 k-points): from 19 s (bands at 157 k-points) to 34 s (bands at 320 k-points) on 16 vCPUs (AMD EPYC), summing to 2.0 min.", "BoltzTraP2, band interpolation and Boltzmann transport (12 atoms, 6 bands, 432 irreducible k-points): 13 s on 4 vCPUs (AMD EPYC).", "Together these used 34 vCPU-minutes."]}}